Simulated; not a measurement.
{"formula": "CeScO3Cl", "space_group": "C2/m", "property": "relaxed structure and formation energy", "method": {"name": "r²SCAN", "program": "dft", "known_error": "On oxides and halides in our tests, it missed measured formation enthalpies by 0.07 eV per atom and volumes by 1% on average. Its competing phases and elements may have used any of our builds. Put on one zero, their energies agreed within 0.13 meV per atom in nine of ten, but about one magnetic run in fifty ended in another state."}, "notes": ["A learned potential took the relaxation's first steps, and DFT finished it. No distortion of lower symmetry was looked for, except any that an order of spins or orbitals brings, so the crystal may be unstable against one.", "The hull is built from a list of measured and predicted phases of these elements, in the same method. Most of those were relaxed by a learned potential and then loosely by DFT, which in a few left the potential's cell as it was.", "In our tests the cohesive energies of 22 transition metals missed by 0.4 eV per atom on average, and a compound carries its elements' errors in proportion.", "A label such as O1 counts that element's sites, in the structure's order.", "Our list of phases has no other structure of this formula, so none was compared.", "The gap in r²SCAN is typically 20 to 30% too narrow, by our tests."], "structure": {"cell": {"a": 10.366, "b": 4.023, "c": 10.066, "beta": 109.29}, "sites": [["Ce", "4i", 0.223, 0, 0.2097], ["Sc", "4i", 0.3789, 0, 0.5665], ["O", "4i", 0.1718, 0, 0.4182], ["O", "4i", 0.3411, 0, 0.7633], ["O", "4i", 0.4126, 0, 0.3697], ["Cl", "4i", 0.1096, 0, 0.9005]], "relaxed_in": "r²SCAN", "before_relaxation": {"source": "a calculated one, made by putting other elements into a structure from the Materials Project or the Crystallography Open Database and relaxing it with the learned potential PET-OMat", "space_group": "C2/m", "cell": {"a": 10.491, "b": 4.031, "c": 10.144, "beta": 108.59}, "sites": [["Ce", "4i", 0.2277, 0, 0.2108], ["Sc", "4i", 0.3785, 0, 0.5668], ["O", "4i", 0.1737, 0, 0.4175], ["O", "4i", 0.3395, 0, 0.7637], ["O", "4i", 0.415, 0, 0.37], ["Cl", "4i", 0.1124, 0, 0.905]]}}, "values": {"formation_energy_eV_per_atom": -3.465, "energy_above_hull_meV_per_atom": 31, "cohesive_energy_eV_per_atom": 6.44, "band_gap_eV": 2.18, "gap_is_direct": true, "least_direct_gap_eV": 2.18, "density_g_per_cm3": 4.5, "volume_Å3_per_atom": 16.51, "magnetic_order": "none", "dimensions_of_bonding": 3, "is_polar": false, "nearest_neighbours_Å": {"Sc–O": 2.04, "Ce–O": 2.09, "Ce–Cl": 2.94}, "neighbours": {"Ce": "4 O (1 at 2.09, 2 at 2.16 and 1 at 2.33 Å) and 4 Cl (1 at 2.94, 2 at 3.09 and 1 at 3.25 Å) [distorted CeO₄Cl₄ triangular dodecahedron]", "Sc": "6 O at 2.04 to 2.17 Å", "O1": "3 Sc (2 at 2.10 and 1 at 2.17 Å) and 1 Ce at 2.33 Å", "O2": "1 Sc at 2.14 Å and 2 Ce at 2.16 Å", "O3": "2 Sc at 2.04 and 2.12 Å and 1 Ce at 2.09 Å", "Cl": "4 Ce (1 at 2.94, 2 at 3.09 and 1 at 3.25 Å)"}, "shortest_distances_of_other_pairs_Å": {"Sc–Sc": 3.21, "Ce–Sc": 3.42}, "lowest_mixture_of_other_formulas": [{"formula": "CeO2", "space_group": "Fm-3m", "share_of_atoms": 0.5, "formation_energy_eV_per_atom": -3.718, "structure_is_from": "the Materials Project"}, {"formula": "ScOCl", "space_group": "R-3m", "share_of_atoms": 0.5, "formation_energy_eV_per_atom": -3.274, "structure_is_by_analogy": true}], "energy_above_that_mixture_meV_per_atom": 31}, "notes_on_the_results": {"notes": ["Through its 4 O and 4 Cl, Ce shares edges with 5 Ce and 3 Sc, and corners with 4 Ce and 1 Sc. Through its 6 O, Sc shares edges with 3 Ce and 3 Sc, and corners with 1 Ce and 2 Sc (Sc–O–Sc 147°).", "The formation energy is relative to fcc Ce, hcp Sc (ferromagnetic in r²SCAN, unlike the real metal; the moments lower that metal by about 40 meV per Sc atom), O₂ molecules and Cl₂ molecules.", "No moments survive from a start with parallel spins.", "The band gap is direct, at Γ. The conduction bands are as low at a point near k = (0.89, 0.1, 0.03), to within 0.01 eV. Here k is in the reciprocal axes of the conventional cell."]}, "run_times": {"relaxation_and_ground_state": ["The learned potential PET-MAD, first guess at the structure, which DFT may not use (12 atoms): 12 s on 4 vCPUs (Intel Xeon).", "r²SCAN single point, 2 runs (12 atoms): 16 s (200 k-points) and 20 s (48 k-points, spin-polarised) on 4 vCPUs (Intel Xeon).", "r²SCAN relaxation (12 atoms, 48 k-points, 6 steps): 20 s on 4 vCPUs (Intel Xeon).", "r²SCAN single point with band energies (12 atoms, 48 k-points, bands at 93 k-points): 4 s on 16 vCPUs (AMD EPYC).", "r²SCAN single point with band energies (12 atoms, 48 k-points, bands at 48 k-points): 17 s on 4 vCPUs (Intel Xeon).", "Together these used 6.7 vCPU-minutes."]}}